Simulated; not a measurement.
{"formula": "Pb5ZrTi4O15", "space_group": "Cmm2", "property": "lattice thermal conductivity", "of": {"temperature_K": 300}, "method": {"name": "the phonons' Boltzmann equation with three-phonon, four-phonon and isotope scattering, and wave-like tunnelling between branches, on forces from r²SCAN", "program": "The DFT code, phono3py 4.13 and FourPhonon 1.3, with our own scripts for the force constants", "known_error": "In our test of r²SCAN near 300 K on 7 crystals with such strongly damped phonons, it was typically a factor of 1.4 from the measured value, and mostly too low."}, "notes": ["Zr and Ti are ordered here on sites with like surroundings, over which a real sample may mix them at random. The conductivity is the ordered model's. Scattering by disorder is left out, so the disordered alloy's may be several times lower, above all where it mixes unlike masses.", "The conductivity is a mean over directions, for the perfect lattice as it is at 0 K, whether or not that survives to this temperature.", "The force constants were fitted to the forces in 70 randomly displaced supercells, with Born charges found by perturbation theory with r²SCAN.", "The strongest bonds set the cubic forces' share, which says little of a loosely held atom.", "The carriers' medians are weighted by the heat that each mode carries, and that of the free path needn't be the product of the other two. These medians follow whichever modes still carry the heat, so more scattering can raise them.", "Branches are counted from the lowest at each wavevector.", "The phonons' mesh has 210 wavevectors, and a listed mode's share of the heat is that of all its equivalent wavevectors together. The modes nearest Γ also stand for the longer waves that the mesh misses, so their shares, and those of the lowest frequencies, depend on the mesh. The four-phonon rates are sampled at random, so the lifetime and share of a mode that is scattered mostly that way can be far off.", "Tunnelling between branches is in the conductivity, and is left out of the shares of the heat and of the medians.", "The grains' walls are taken to scatter every phonon. The values by axis within one grain have the bulk crystal's tunnelling.", "This cell is nearly made up of copies of a smaller one, whose branches it folds together, so tunnelling's share isn't settled. In our test, on structures that a learned potential relaxed and with its forces, practically pure MgO, Si and AlN in cells of 16 to 64 atoms got 11 to 25% less conductivity than in their own cells, and up to 22% of it counted as tunnelling, against under 1%.", "An element's sites are numbered in the order in which the structure lists them.", "Wavevectors q are in the reciprocal axes of the conventional cell. After ≡ comes the shortest equivalent one.", "The vibrations are calculated without spin–orbit coupling, which can shift them with such heavy atoms.", "The remaining notes are on the crystal's structure and ground state.", "The gap in r²SCAN is typically 20 to 30% too narrow, by our tests."], "caution": "Some of these results are doubtful; see the notes after them.", "values": {"conductivity_W_per_m_K": 2.4, "conductivity_by_axis_W_per_m_K": {"a": 2.6, "b": 2.7, "c": 1.8}, "isotopically_pure_conductivity_W_per_m_K": 2.4, "conductivity_in_100_nm_grains_W_per_m_K": 2.0, "conductivity_by_axis_within_one_100_nm_grain_W_per_m_K": {"a": 2.4, "b": 2.3, "c": 1.5}, "frequency_below_which_heat_is_carried_in_100_nm_grains_cm-1": {"50%": 64, "90%": 421}, "percent_of_heat_by_the_lowest_three_branches_in_100_nm_grains": 43, "lattice_thermal_diffusivity_mm2_per_s": 0.94, "isochoric_heat_capacity_MJ_per_m3_K": 2.52, "heat_carriers": {"median_free_path_nm": 12, "median_speed_km_per_s": 2.5, "median_lifetime_ps": 6.2, "percent_of_heat_capacity_that_carries_half_the_heat": 0.7}, "frequency_below_which_heat_is_carried_cm-1": {"50%": 43, "90%": 365}, "percent_of_heat_by_frequency_cm-1": {"0 to 50": 56, "50 to 100": 11, "100 to 150": 3, "150 to 200": 7, "200 to 250": 5, "250 to 300": 4, "300 to 350": 3, "350 to 400": 3, "400 to 450": 3, "450 to 500": 1, "over 500": 5}, "percent_of_heat_by_branch": {"1": 17, "2": 20, "3": 17, "4": 3, "5": 2, "6": 1, "7 to 75": 41}, "modes_that_carry_the_most_heat": [{"branch": 3, "at": "q = (0, 1/3, 0)", "equivalent_wavevectors": 2, "frequency_cm-1": 23, "speed_km_per_s": 5.5, "lifetime_ps": 65, "percent_of_heat": 7.9}, {"branch": 3, "at": "q = (0, 0, 1/7)", "equivalent_wavevectors": 2, "frequency_cm-1": 43, "speed_km_per_s": 3.5, "lifetime_ps": 27, "percent_of_heat": 5.8}, {"branch": 2, "at": "q = (1/5, 1/3, 0)", "equivalent_wavevectors": 4, "frequency_cm-1": 36, "speed_km_per_s": 2.6, "lifetime_ps": 19, "percent_of_heat": 4.5}, {"branch": 2, "at": "q = (0, 1/3, 0)", "equivalent_wavevectors": 2, "frequency_cm-1": 12, "speed_km_per_s": 3.0, "lifetime_ps": 94, "percent_of_heat": 3.5}, {"branch": 2, "at": "q = (1/5, 0, 0)", "equivalent_wavevectors": 2, "frequency_cm-1": 34, "speed_km_per_s": 2.7, "lifetime_ps": 22, "percent_of_heat": 3.1}, {"branch": 1, "at": "q = (1/5, 2/3, 1/7)", "equivalent_wavevectors": 8, "frequency_cm-1": 30, "speed_km_per_s": 3.1, "lifetime_ps": 7.2, "percent_of_heat": 3.0}, {"branch": 1, "at": "q = (1/5, 1/3, 1/7)", "equivalent_wavevectors": 8, "frequency_cm-1": 25, "speed_km_per_s": 3.0, "lifetime_ps": 6.5, "percent_of_heat": 2.9}, {"branch": 2, "at": "q = (1/5, 2/3, 0)", "equivalent_wavevectors": 4, "frequency_cm-1": 40, "speed_km_per_s": 2.5, "lifetime_ps": 16, "percent_of_heat": 2.5}], "heat_capacity_weighted_anharmonic_linewidth_percent_of_frequency": 5.3, "cubic_forces_at_classical_thermal_displacements_percent_of_harmonic": 15, "four_phonon_percent_of_heat_carrying_phonons_scattering": 15, "tunnelling_percent_of_conductivity": null}, "structure": {"cell": {"a": 5.526, "b": 27.645, "c": 4.381}, "sites": [["Pb", "2a", 0, 0, 0], ["Pb", "4e", 0, 0.2004, -0.0056], ["Pb", "4e", 0, 0.3974, 0.9962], ["Zr", "2b", 0, 0.5, 0.4433], ["Ti", "4e", 0, 0.1025, 0.4478], ["Ti", "4e", 0, 0.2991, 0.4461], ["O", "2b", 0, 0.5, 0.8924], ["O", "4c", 0.25, 0.25, 0.3507], ["O", "4e", 0, 0.103, 0.8459], ["O", "4e", 0, 0.2997, 0.8443], ["O", "8f", 0.2403, 0.0529, 0.3517], ["O", "8f", 0.2484, 0.3485, 0.3477]], "relaxed_in": "r²SCAN", "starting_structure": "a calculated one from the Materials Project"}, "ground_state": {"method": "r²SCAN", "program": "dft", "energy_above_hull_meV_per_atom": 10, "magnetic_order": "none"}, "notes_on_the_results": {"notes": ["The conductivity would be 13% higher without four-phonon scattering, and unchanged in the relaxation-time approximation.", "Tunnelling isn't calculated again for the mean values without four-phonon scattering, with one isotope of each element and in grains, but is held at 0.83 W/(m K).", "By the fitted force constants, the lowest optical mode at Γ is 47 cm⁻¹, moving the atoms mostly along a, with 92% of its kinetic energy on Pb (66% on Pb1 and 26% on Pb2); and the lowest mode of the waves that double the cell, at the zone-boundary point q = (1, 0, 0) ≡ (0, 1, 0), is 30 cm⁻¹, moving the atoms mostly along a, with 80% of its kinetic energy on Pb (38% on Pb3 and 37% on Pb1). Under 40 cm⁻¹ the fit can be off by tens of cm⁻¹, and can hide a weak instability.", "At 300 K its phonons are strongly damped. Heat then also shifts their frequencies, which is left out, and can change the value by a third or more.", "A separate calculation of its harmonic spectrum, by frozen waves, found no imaginary mode at its own wavevectors."]}, "run_times": {"this_property": ["Drawing of randomly displaced supercells: 2 s on 4 vCPUs (Intel Xeon).", "r²SCAN single point, 70 runs: from 10 s (75 atoms, 4 k-points) to 61 s (125 atoms, 2×2×2 k-mesh) on 16 vCPUs (AMD EPYC), summing to 24 min.", "r²SCAN single point, 4 runs (75 atoms, 3 k-points): 32 to 33 s each on 4 vCPUs (AMD EPYC), summing to 2.2 min.", "r²SCAN DFPT permittivity and Born charges with their ground state (25 atoms, 30 k-points, further k-points of its own for the field's response): 47 s on 16 vCPUs (AMD EPYC).", "phono3py and FourPhonon, phonon Boltzmann transport with three-phonon scattering and randomly sampled four-phonon processes, after a fit of force constants to given forces (25 atoms, 210 three-phonon q-points): 8.2 min on 16 vCPUs (AMD EPYC).", "Together these used 8.8 vCPU-hours."]}}